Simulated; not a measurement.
{"formula": "BaCa2LaPt", "space_group": "P4/mmm", "property": "relaxed structure and formation energy", "method": {"name": "r²SCAN", "program": "our DFT code", "known_error": "On alloys and other crystals with few anions or none in our tests, it missed measured formation enthalpies by 0.05 eV per atom and volumes by 1.5% on average. Its competing phases and elements may have used any of our builds. Put on one zero, their energies agreed within 0.13 meV per atom in nine of ten, but about one magnetic run in fifty ended in another state."}, "notes": ["A learned potential took the relaxation's first steps, and DFT finished it. No distortion of lower symmetry was looked for, except any that an order of spins or orbitals brings, so the crystal may be unstable against one.", "The values with spin–orbit coupling rest on a further run, with no atom moved. All the others leave it out. In our tests on six compounds, our DFT code and VASP differed by 0.01 eV per atom on average in the coupling's effect on the formation energy.", "The hull is built from a list of measured and predicted phases of these elements, in the same method. Most of those were relaxed by a learned potential and then loosely by DFT, which in a few left the potential's cell as it was.", "In our tests the cohesive energies of 22 transition metals missed by 0.4 eV per atom on average, and a compound carries its elements' errors in proportion.", "The states at the Fermi level are averaged over about 0.1 eV.", "Our list of phases has no other structure of this formula, so none was compared."], "values": {"formation_energy_eV_per_atom": -0.506, "energy_above_hull_meV_per_atom": 34, "cohesive_energy_eV_per_atom": 3.67, "band_gap_eV": 0.0, "states_at_fermi_level_per_eV_per_atom": 0.73, "unenhanced_sommerfeld_coefficient_mJ_per_K2_per_mol_of_atoms": 1.72, "density_g_per_cm3": 4.7, "volume_Å3_per_atom": 38.97, "magnetic_order": "none", "formation_energy_with_spin_orbit_eV_per_atom": -0.487, "band_gap_with_spin_orbit_eV": 0.0, "states_at_fermi_level_with_spin_orbit_per_eV_per_atom": 0.75, "dimensions_of_bonding": 3, "is_polar": false, "nearest_neighbours_Å": {"La–Pt": 2.82, "Ca–Pt": 2.94, "Ba–Ca": 4.07}, "neighbours": {"Ba": "8 Ca at 4.07 Å and 4 La at 4.16 Å [cuboctahedron]", "Ca": "2 Pt at 2.94 Å (180° apart), 4 Ba at 4.07 Å and 4 La at 4.07 Å", "La": "2 Pt at 2.82 Å (180° apart), 8 Ca at 4.07 Å and 4 Ba at 4.16 Å", "Pt": "2 La at 2.82 Å and 4 Ca at 2.94 Å"}, "lowest_mixture_of_other_formulas": [{"formula": "Ca4LaPt2", "space_group": "C2/c", "share_of_atoms": 0.509, "formation_energy_eV_per_atom": -0.759, "structure_is_from": "our own calculations"}, {"formula": "Ba", "share_of_atoms": 0.2}, {"formula": "La7Pt3", "space_group": "P6_3mc", "share_of_atoms": 0.182, "formation_energy_eV_per_atom": -0.844, "structure_is_from": "the Materials Project"}, {"formula": "Ca", "share_of_atoms": 0.109}], "energy_above_that_mixture_meV_per_atom": 34}, "structure": {"cell": {"a": 5.882, "c": 5.633}, "sites": [["Ba", "1a", 0, 0, 0], ["Ca", "2e", 0, 0.5, 0.5], ["La", "1c", 0.5, 0.5, 0], ["Pt", "1d", 0.5, 0.5, 0.5]], "relaxed_in": "r²SCAN", "before_relaxation": {"source": "a calculated one from the Alexandria database", "space_group": "P4/mmm", "cell": {"a": 5.882, "c": 5.653}, "sites": [["Ba", "1a", 0, 0, 0], ["Ca", "2e", 0, 0.5, 0.5], ["La", "1c", 0.5, 0.5, 0], ["Pt", "1d", 0.5, 0.5, 0.5]]}}, "notes_on_the_results": {"notes": ["The formation energy is relative to bcc Ba, fcc Ca, double hcp La and fcc Pt.", "No lower state came from starting with parallel or opposed spins."]}, "run_times": {"relaxation_and_ground_state": ["The learned potential PET-MAD, first guess at the structure, which DFT may not use (5 atoms): 10 s on 4 vCPUs (AMD EPYC).", "Our DFT code, r²SCAN single point, 11 runs: from 8 s (5 atoms, 250 k-points, light settings) to 30 s (10 atoms, 90 k-points, spin-polarised, light settings) on 4 vCPUs (AMD EPYC), summing to 2.8 min.", "Our DFT code, r²SCAN single point (10 atoms, 128 k-points, spin-polarised, light settings): 14 s on 16 vCPUs (AMD EPYC).", "Our DFT code, r²SCAN relaxation, 2 runs (5 atoms, 5 steps): 17 s (200 k-points) and 29 s (432 k-points) on 4 vCPUs (AMD EPYC).", "Our DFT code, r²SCAN single point with band energies (5 atoms, 250 k-points, bands at 115 k-points): 13 s on 4 vCPUs (AMD EPYC).", "Our DFT code, r²SCAN single point with density of states (5 atoms, 5×5×5 k-mesh, 10×10×10 k-mesh for the density of states): 14 s on 4 vCPUs (AMD EPYC).", "Our DFT code, r²SCAN+SOC single point with density of states (5 atoms, 5×5×5 k-mesh, 10×10×10 k-mesh for the density of states): 17 s on 16 vCPUs (AMD EPYC).", "Together these used 25 vCPU-minutes."]}}